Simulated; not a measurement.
{"material": "PdAs₂ on Ge(001)", "family": "metallic compounds on silicon and germanium", "design": {"semiconductor": "Ge", "face": "(001)", "contact": "PdAs2"}, "name": "PdAs₂ on Ge(001)", "semiconductor": "Ge", "semiconductor_face": "(001)", "contact": "PdAs2", "contact_structure": "relaxed from COD 9012346", "contact_space_group": "Pa-3", "spin": "none, so any magnetic order is left out", "terminating_element": null, "segregated_element": null, "method": "Periodic cells of alternating semiconductor and contact, each with two interfaces and its own orientation of the contact, which takes the strain. The learned potential PET-MAD chose each cell's endings and arrangement. Our DFT code then relaxed all but the semiconductor's middle in r²SCAN (PAW, 480 eV). A barrier joins r²SCAN's Fermi level to the bulk's HSE06 band edges through the electrostatic potential in that middle, with spin–orbit coupling in the valence edge. It and the interface energy are means of the cell's two interfaces. The interface energy is against the bulk semiconductor and the strained contact, whose strain energy is the learned potential's, at the chemical potentials given, which are in the middle of any range that is left free, and against the pure element for any added atoms. That with no reservoir has each cell at the potentials that favour it least, of those that the two crystals allow. A relaxation has settled once its forces are under 0.12 eV/Å and the next step promises under 0.03 eV, or once they are under 0.35 eV/Å and two steps have gained under 0.03 eV.", "check_against_measurements": {"summary": "This method failed its comparison with measurements on such contacts. Against published barriers of 12 compound contacts on Si and Ge, half of them sputtered nitrides and most with one reading, it was 0.30 eV off (root mean square). The difference between two contacts was 0.36 eV off, which is worse than the 0.26 eV of predicting none, and had the right sign in only 7 of 18 pairs that differ by 0.2 eV or more. Three of the nitrides, including the worst miss, had an amorphous layer at the interface, which the calculation lacks, but it fails without them too. SiGe and interface energies are unchecked. So these values are this method's, and aren't known to be a real contact's.", "properties": {}}, "known_limit": "In the comparison with measurements, six of the seven contacts on Ge whose electron barriers were calculated under 0.35 eV measure 0.49 to 0.60 eV. So a low calculated electron barrier on Ge, or a high one for holes, is probably not a real contact's.", "notes": ["arsenic's chemical potential is against its layers as r²SCAN relaxed them, which lie much further apart than in grey arsenic", "every interface is clean and at 0 K; the search lets the outer 3 to 4 Å of each crystal mix, which for a reactive metal can take up most or all of the contact, as that may be only 11 Å thick", "the search is short and can miss the lowest arrangement, and the barriers have no image lowering or band bending", "the k-mesh is shifted to leave out the zone's centre, so states at a band's very edge aren't sampled; a negative barrier means that the Fermi level lies in the band, and its size is rough", "VASP supplied the band edges' small steps from the k-mesh to the true extrema, and the spin–orbit shift"], "caution": "Some of these results are doubtful; see the notes after them.", "electron_barrier_eV": 0.71, "hole_barrier_eV": -0.05, "hse06_band_gap_eV": 0.65, "interface_energy_J_per_m2": 0.8, "interface_energy_with_no_reservoir_J_per_m2": 0.87, "values_are": "means over the cells", "cells_without_a_result": 0, "barrier_standard_error_eV": 0.08, "barrier_standard_error_is": "from the 0.14 eV by which such a contact's cells usually scatter", "chemical_potentials_against_the_elements_eV": {"Ge": 0.0, "Pd": -0.52, "As": -0.26}, "cells": [{"contact_face": "(110)", "contact_strains_percent": [-0.1, -5.8], "area_angstrom2": 96.6, "formula": "As47Ge95Pd25", "electron_barrier_eV": 0.71, "hole_barrier_eV": -0.06, "interface_energy_J_per_m2": 0.75, "k_mesh": [4, 2, 1], "largest_force_eV_per_angstrom": 0.051, "relaxation_settled": true, "thickest_mixed_layer_angstrom": 0.5, "contact_atoms": 72, "contact_atoms_over_3.6_angstrom_from_the_semiconductors": 48, "structure_from_the_learned_potential": {"lattice_angstrom": [[8.027, 0.0, 0.0], [0.0, 12.04, 0.0], [-0.072, 5.486, 36.165]], "species": ["As", "As", "As", "As", "As", "As", "As", "Pd", "Pd", "Pd", "Pd", "As", "As", "Ge", "Ge", "Ge", "Ge", "Ge", "Ge", "Ge", "Ge", "Ge", "Ge", "Ge", "Ge", "Ge", "Ge", "Ge", "Ge", "Ge", "Ge", "Ge", "Ge", "Ge", "Ge", "Ge", "Ge", "Ge", "Ge", "Ge", "Ge", "Ge", "Ge", "Ge", "Ge", "Ge", "Ge", "Ge", "Ge", "Ge", "Ge", "Ge", "Ge", "Ge", "Ge", "Ge", "Ge", "Ge", "Ge", "Ge", "Ge", "Ge", "Ge", "Ge", "Ge", "Ge", "Ge", "Ge", "Ge", "Ge", "Ge", "Ge", "Ge", "Ge", "Ge", "Ge", "Ge", "Ge", "Ge", "Ge", "Ge", "Ge", "Ge", "Ge", "Ge", "Ge", "Ge", "Ge", "Ge", "Ge", "Ge", "Ge", "Ge", "Ge", "Ge", "Ge", "Ge", "Ge", "Ge", "Ge", "Ge", "Ge", "Ge", "Ge", "Ge", "Ge", "Ge", "Pd", "As", "Ge", "As", "Pd", "Pd", "As", "Pd", "Pd", "As", "As", "As", "As", "As", "As", "As", "As", "As", "Pd", "Pd", "Pd", "Pd", "As", "As", "As", "As", "As", "As", "As", "As", "Pd", "Pd", "Pd", "Pd", "As", "As", "As", "As", "As", "As", "As", "As", "Pd", "Pd", "Pd", "Pd", "As", "As", "As", "As", "As", "As", "As", "As", "Pd", "Pd", "Pd", "Pd", "As", "As"], "cartesian_positions_angstrom": [[2.21, 2.402, -13.126], [1.988, 8.5, -12.998], [4.112, 5.4, -12.773], [4.035, 11.499, -12.692], [0.047, -0.084, -12.469], [0.92, 5.28, -11.814], [7.228, 6.947, -11.778], [4.238, 3.107, -11.948], [0.201, 2.69, -11.752], [0.026, 9.439, -11.724], [3.967, 9.251, -11.664], [4.024, 6.84, -10.847], [4.013, 1.025, -10.786], [6.034, 9.959, -10.26], [6.278, 2.199, -10.253], [1.946, 9.871, -10.135], [1.77, 1.911, -9.993], [2.041, 5.994, -9.739], [6.064, 6.245, -9.717], [6.036, 0.032, -8.826], [1.898, 11.889, -8.601], [6.046, 4.027, -8.584], [2.129, 3.895, -8.492], [1.897, 8.084, -8.441], [6.046, 8.277, -8.407], [4.025, 12.046, -7.272], [7.94, 11.995, -7.164], [0.046, 3.997, -7.143], [3.978, 8.072, -7.092], [4.096, 4.002, -7.061], [7.993, 8.067, -6.978], [4.027, 1.955, -5.706], [4.018, 6.046, -5.679], [4.009, 10.094, -5.706], [-0.004, 1.974, -5.715], [-0.0, 5.995, -5.676], [-0.004, 10.079, -5.635], [6.02, 10.033, -4.257], [6.02, 2.007, -4.257], [6.02, 6.02, -4.257], [2.007, 10.033, -4.257], [2.007, 2.007, -4.257], [2.007, 6.02, -4.257], [6.02, 12.04, -2.838], [6.02, 4.013, -2.838], [6.02, 8.027, -2.838], [2.007, 12.04, -2.838], [2.007, 4.013, -2.838], [2.007, 8.027, -2.838], [0.0, 8.027, -1.419], [0.0, 0.0, -1.419], [0.0, 4.013, -1.419], [4.013, 8.027, -1.419], [4.013, 0.0, -1.419], [4.013, 4.013, -1.419], [0.0, 10.033, 0.0], [0.0, 2.007, 0.0], [0.0, 6.02, 0.0], [4.013, 10.033, 0.0], [4.013, 2.007, 0.0], [4.013, 6.02, 0.0], [2.007, 6.02, 1.419], [2.007, 10.033, 1.419], [2.007, 2.007, 1.419], [6.02, 6.02, 1.419], [6.02, 10.033, 1.419], [6.02, 2.007, 1.419], [2.007, 8.027, 2.838], [2.007, 12.04, 2.838], [2.007, 4.013, 2.838], [6.02, 8.027, 2.838], [6.02, 12.04, 2.838], [6.02, 4.013, 2.838], [4.013, 4.013, 4.257], [4.013, 8.027, 4.257], [4.013, 0.0, 4.257], [8.027, 4.013, 4.257], [8.027, 8.027, 4.257], [8.027, 0.0, 4.257], [4.028, 6.043, 5.67], [4.014, 10.022, 5.644], [3.996, 1.989, 5.724], [8.042, 6.038, 5.675], [8.004, 10.031, 5.701], [8.012, 1.99, 5.696], [2.039, 10.016, 7.063], [2.03, 6.052, 7.093], [6.035, 6.121, 7.092], [5.959, 10.018, 7.119], [6.022, 1.937, 7.16], [1.963, 1.96, 7.17], [6.047, 4.072, 8.388], [2.026, 4.049, 8.501], [2.098, 8.054, 8.541], [1.95, 11.932, 8.58], [5.866, 11.948, 8.641], [6.086, 8.077, 8.659], [7.931, 11.125, 9.761], [7.989, 4.403, 9.809], [4.107, 4.125, 9.838], [4.046, 8.104, 10.093], [0.2, 8.389, 10.099], [3.846, 11.83, 10.182], [3.879, 2.107, 11.185], [7.949, 2.547, 11.381], [3.958, 5.988, 11.454], [7.991, 6.19, 11.656], [4.034, 9.911, 11.722], [7.974, 0.156, 11.932], [1.547, 9.383, 12.232], [2.011, 3.199, 12.347], [2.033, 5.578, 13.117], [5.914, 5.786, 13.13], [5.09, 8.139, 13.211], [1.952, 11.598, 13.28], [6.018, 11.633, 13.347], [7.112, 9.449, 13.364], [5.056, 1.853, 13.331], [6.828, 3.458, 13.33], [1.951, 7.833, 14.114], [1.956, 1.824, 14.312], [3.968, 10.883, 14.448], [3.996, 4.909, 14.497], [7.036, 6.337, 15.41], [7.056, 0.297, 15.531], [8.021, 8.61, 15.539], [7.972, 2.637, 15.489], [3.98, 8.625, 15.466], [3.974, 2.607, 15.498], [0.974, 10.913, 15.541], [0.962, 4.932, 15.422], [3.984, 6.362, 16.43], [3.983, 0.306, 16.456], [5.992, 9.354, 16.725], [5.982, 3.333, 16.747], [1.029, 7.921, 17.712], [0.998, 1.906, 17.693], [5.996, 11.639, 17.726], [5.998, 5.618, 17.672], [1.994, 11.641, 17.734], [1.988, 5.614, 17.674], [2.967, 9.334, 17.709], [2.949, 3.299, 17.709], [6.008, 7.899, 18.662], [5.981, 1.882, 18.699], [8.009, 10.919, 18.98], [8.009, 4.869, 18.9], [3.03, 6.33, 19.87], [3.032, 0.289, 19.962], [4.022, 8.641, 19.902], [3.978, 2.598, 19.944], [8.013, 8.634, 19.934], [8.005, 2.606, 19.924], [4.999, 10.944, 19.988], [4.943, 4.906, 19.894], [7.986, 6.335, 20.836], [8.015, 0.332, 20.927], [2.008, 9.392, 21.135], [1.985, 3.348, 21.183], [5.122, 7.856, 22.039], [4.956, 1.912, 22.222], [1.988, 11.641, 22.195], [1.971, 5.638, 22.068], [6.035, 11.66, 22.206], [5.997, 5.548, 22.068], [7.035, 9.26, 22.268], [6.937, 3.272, 22.139]]}, "structure_relaxed_in_r2scan": {"lattice_angstrom": [[8.027, 0.0, 0.0], [0.0, 12.04, 0.0], [-0.066, 5.497, 36.16]], "species": ["As", "As", "As", "As", "As", "As", "As", "Pd", "Pd", "Pd", "Pd", "As", "As", "Ge", "Ge", "Ge", "Ge", "Ge", "Ge", "Ge", "Ge", "Ge", "Ge", "Ge", "Ge", "Ge", "Ge", "Ge", "Ge", "Ge", "Ge", "Ge", "Ge", "Ge", "Ge", "Ge", "Ge", "Ge", "Ge", "Ge", "Ge", "Ge", "Ge", "Ge", "Ge", "Ge", "Ge", "Ge", "Ge", "Ge", "Ge", "Ge", "Ge", "Ge", "Ge", "Ge", "Ge", "Ge", "Ge", "Ge", "Ge", "Ge", "Ge", "Ge", "Ge", "Ge", "Ge", "Ge", "Ge", "Ge", "Ge", "Ge", "Ge", "Ge", "Ge", "Ge", "Ge", "Ge", "Ge", "Ge", "Ge", "Ge", "Ge", "Ge", "Ge", "Ge", "Ge", "Ge", "Ge", "Ge", "Ge", "Ge", "Ge", "Ge", "Ge", "Ge", "Ge", "Ge", "Ge", "Ge", "Ge", "Ge", "Ge", "Ge", "Ge", "Ge", "Ge", "Pd", "As", "Ge", "As", "Pd", "Pd", "As", "Pd", "Pd", "As", "As", "As", "As", "As", "As", "As", "As", "As", "Pd", "Pd", "Pd", "Pd", "As", "As", "As", "As", "As", "As", "As", "As", "Pd", "Pd", "Pd", "Pd", "As", "As", "As", "As", "As", "As", "As", "As", "Pd", "Pd", "Pd", "Pd", "As", "As", "As", "As", "As", "As", "As", "As", "Pd", "Pd", "Pd", "Pd", "As", "As"], "cartesian_positions_angstrom": [[2.212, 2.376, -13.129], [1.96, 8.482, -13.013], [4.131, 5.43, -12.8], [4.019, 11.51, -12.669], [0.047, -0.01, -12.425], [0.906, 5.263, -11.82], [7.242, 6.958, -11.794], [4.262, 3.124, -12.017], [0.199, 2.624, -11.736], [0.009, 9.482, -11.75], [3.934, 9.251, -11.678], [4.019, 6.842, -10.859], [4.016, 1.062, -10.78], [6.011, 9.966, -10.261], [6.282, 2.193, -10.212], [1.948, 9.875, -10.116], [1.778, 1.916, -9.958], [2.04, 5.986, -9.756], [6.071, 6.24, -9.743], [6.046, 0.019, -8.807], [1.91, 11.89, -8.592], [6.054, 4.037, -8.574], [2.119, 3.906, -8.485], [1.883, 8.067, -8.454], [6.042, 8.269, -8.426], [4.036, 12.035, -7.259], [7.946, 11.983, -7.152], [0.043, 4.004, -7.132], [3.974, 8.057, -7.101], [4.097, 3.999, -7.062], [7.984, 8.072, -6.982], [4.028, 1.952, -5.705], [4.017, 6.039, -5.686], [4.007, 10.08, -5.708], [-0.004, 1.979, -5.714], [-0.001, 5.998, -5.675], [-0.007, 10.073, -5.628], [6.02, 10.033, -4.257], [6.02, 2.007, -4.257], [6.02, 6.02, -4.257], [2.007, 10.033, -4.257], [2.007, 2.007, -4.257], [2.007, 6.02, -4.257], [6.02, 12.04, -2.838], [6.02, 4.013, -2.838], [6.02, 8.027, -2.838], [2.007, 12.04, -2.838], [2.007, 4.013, -2.838], [2.007, 8.027, -2.838], [0.0, 8.027, -1.419], [0.0, 0.0, -1.419], [0.0, 4.013, -1.419], [4.013, 8.027, -1.419], [4.013, 0.0, -1.419], [4.013, 4.013, -1.419], [0.0, 10.033, 0.0], [0.0, 2.007, 0.0], [0.0, 6.02, 0.0], [4.013, 10.033, 0.0], [4.013, 2.007, 0.0], [4.013, 6.02, 0.0], [2.007, 6.02, 1.419], [2.007, 10.033, 1.419], [2.007, 2.007, 1.419], [6.02, 6.02, 1.419], [6.02, 10.033, 1.419], [6.02, 2.007, 1.419], [2.007, 8.027, 2.838], [2.007, 12.04, 2.838], [2.007, 4.013, 2.838], [6.02, 8.027, 2.838], [6.02, 12.04, 2.838], [6.02, 4.013, 2.838], [4.013, 4.013, 4.257], [4.013, 8.027, 4.257], [4.013, 0.0, 4.257], [8.027, 4.013, 4.257], [8.027, 8.027, 4.257], [8.027, 0.0, 4.257], [4.021, 6.044, 5.668], [4.02, 10.019, 5.637], [3.995, 1.987, 5.728], [8.044, 6.038, 5.673], [8.008, 10.032, 5.7], [8.012, 1.988, 5.696], [2.047, 10.017, 7.05], [2.03, 6.046, 7.097], [6.034, 6.11, 7.08], [5.963, 10.012, 7.117], [6.024, 1.937, 7.158], [1.962, 1.967, 7.163], [6.052, 4.069, 8.384], [2.03, 4.041, 8.511], [2.086, 8.057, 8.521], [1.963, 11.939, 8.562], [5.87, 11.946, 8.638], [6.072, 8.054, 8.648], [7.948, 11.154, 9.756], [7.99, 4.402, 9.812], [4.12, 4.104, 9.842], [4.026, 8.103, 10.069], [0.181, 8.45, 10.044], [3.844, 11.814, 10.167], [3.891, 2.084, 11.193], [7.948, 2.555, 11.403], [3.952, 5.988, 11.404], [7.998, 6.199, 11.65], [4.027, 9.912, 11.729], [7.972, 0.15, 11.945], [1.524, 9.374, 12.221], [2.027, 3.194, 12.338], [2.063, 5.567, 13.125], [5.888, 5.789, 13.122], [5.094, 8.145, 13.204], [1.946, 11.583, 13.319], [6.003, 11.621, 13.347], [7.114, 9.438, 13.361], [5.053, 1.842, 13.353], [6.816, 3.457, 13.34], [1.961, 7.829, 14.114], [1.95, 1.834, 14.322], [3.976, 10.867, 14.476], [4.01, 4.883, 14.527], [7.038, 6.356, 15.405], [7.05, 0.311, 15.518], [8.043, 8.622, 15.544], [7.977, 2.647, 15.491], [3.998, 8.625, 15.47], [3.973, 2.603, 15.523], [0.966, 10.924, 15.558], [0.959, 4.946, 15.431], [3.984, 6.356, 16.443], [3.982, 0.307, 16.463], [6.012, 9.357, 16.728], [5.996, 3.335, 16.746], [1.037, 7.918, 17.715], [1.004, 1.902, 17.686], [5.997, 11.637, 17.727], [6.006, 5.623, 17.672], [1.995, 11.636, 17.731], [1.992, 5.621, 17.678], [2.967, 9.33, 17.715], [2.942, 3.305, 17.715], [6.001, 7.897, 18.654], [5.984, 1.884, 18.696], [8.017, 10.916, 18.978], [8.015, 4.875, 18.898], [3.041, 6.322, 19.857], [3.043, 0.294, 19.943], [4.014, 8.638, 19.885], [3.981, 2.597, 19.937], [8.006, 8.634, 19.932], [8.01, 2.603, 19.901], [4.996, 10.94, 19.98], [4.946, 4.898, 19.901], [7.99, 6.338, 20.834], [8.023, 0.335, 20.908], [2.014, 9.39, 21.131], [1.991, 3.335, 21.164], [5.126, 7.868, 22.007], [4.959, 1.924, 22.195], [2.001, 11.649, 22.162], [1.967, 5.635, 22.05], [6.044, 11.69, 22.173], [6.013, 5.56, 22.07], [7.032, 9.278, 22.273], [6.919, 3.281, 22.1]]}}, {"contact_face": "(100)", "contact_strains_percent": [5.3, 5.3], "area_angstrom2": 80.5, "formula": "As40Ge85Pd21", "electron_barrier_eV": 0.69, "hole_barrier_eV": -0.04, "interface_energy_J_per_m2": 0.73, "k_mesh": [4, 4, 1], "largest_force_eV_per_angstrom": 0.097, "relaxation_settled": true, "thickest_mixed_layer_angstrom": 0.4, "contact_atoms": 61, "contact_atoms_over_3.6_angstrom_from_the_semiconductors": 39, "structure_from_the_learned_potential": {"lattice_angstrom": [[4.013, 8.027, 0.0], [-8.027, 4.013, 0.0], [0.63, -3.709, 39.466]], "species": ["As", "As", "As", "As", "As", "As", "As", "As", "Pd", "Pd", "Pd", "Pd", "As", "As", "As", "As", "Ge", "Ge", "Pd", "Ge", "Ge", "Ge", "Ge", "Ge", "Ge", "Ge", "Ge", "Ge", "Ge", "Ge", "Ge", "Ge", "Ge", "Ge", "Ge", "Ge", "Ge", "Ge", "Ge", "Ge", "Ge", "Ge", "Ge", "Ge", "Ge", "Ge", "Ge", "Ge", "Ge", "Ge", "Ge", "Ge", "Ge", "Ge", "Ge", "Ge", "Ge", "Ge", "Ge", "Ge", "Ge", "Ge", "Ge", "Ge", "Ge", "Ge", "Ge", "Ge", "Ge", "Ge", "Ge", "Ge", "Ge", "Ge", "Ge", "Ge", "Ge", "Ge", "Ge", "Ge", "Ge", "Ge", "Ge", "Ge", "Ge", "Ge", "Ge", "Ge", "Ge", "Ge", "Ge", "Ge", "Ge", "Ge", "Ge", "Ge", "Ge", "Ge", "Ge", "Ge", "Ge", "Ge", "As", "As", "As", "Pd", "As", "Pd", "As", "Pd", "Pd", "As", "As", "As", "As", "As", "As", "As", "Pd", "Pd", "Pd", "Pd", "As", "As", "As", "As", "As", "As", "As", "As", "Pd", "Pd", "Pd", "Pd", "As", "As", "As", "As", "As", "As", "As", "As", "Pd", "Pd", "Pd", "Pd"], "cartesian_positions_angstrom": [[0.636, 3.895, -16.316], [-1.945, 6.39, -16.227], [0.051, 0.316, -16.182], [-1.339, 9.885, -16.188], [-4.98, 5.407, -14.622], [-4.405, 8.908, -14.557], [-2.343, 2.832, -14.422], [1.101, 7.382, -14.4], [1.612, 3.412, -14.046], [-2.513, 5.403, -13.936], [-0.425, 9.442, -13.812], [3.677, 7.338, -13.776], [0.035, 5.37, -13.49], [-0.282, 1.884, -13.356], [-5.886, 3.466, -13.375], [-2.512, 7.922, -13.319], [-3.971, 4.45, -11.992], [-4.0, 9.706, -11.575], [-3.925, 6.819, -11.557], [-3.962, 2.013, -11.401], [0.009, 5.245, -11.08], [-0.041, 2.698, -11.064], [-5.858, 6.132, -10.084], [-2.029, 10.05, -10.04], [-2.092, 6.043, -10.013], [2.109, 5.894, -9.976], [-2.045, 2.017, -9.857], [-6.025, 4.075, -8.646], [2.031, 7.958, -8.578], [-1.965, 8.055, -8.565], [-2.112, 4.063, -8.478], [-5.941, 7.991, -8.46], [-8.001, 4.026, -7.156], [0.029, 8.008, -7.126], [-0.012, 4.022, -7.126], [-4.1, 4.026, -7.084], [-3.943, 8.027, -7.074], [-0.004, 10.024, -5.69], [-4.013, 6.024, -5.663], [-3.998, 10.055, -5.691], [-0.006, 2.011, -5.698], [0.001, 6.014, -5.682], [2.007, 6.02, -4.257], [-2.007, 2.007, -4.257], [-2.007, 6.02, -4.257], [-2.007, 10.033, -4.257], [-6.02, 6.02, -4.257], [2.007, 8.027, -2.838], [-2.007, 4.013, -2.838], [-2.007, 8.027, -2.838], [-6.02, 4.013, -2.838], [-6.02, 8.027, -2.838], [-4.013, 8.027, -1.419], [0.0, 0.0, -1.419], [0.0, 4.013, -1.419], [0.0, 8.027, -1.419], [-4.013, 4.013, -1.419], [-4.013, 10.033, 0.0], [0.0, 2.007, 0.0], [0.0, 6.02, 0.0], [0.0, 10.033, 0.0], [-4.013, 6.02, 0.0], [-2.007, 6.02, 1.419], [-2.007, 10.033, 1.419], [-6.02, 6.02, 1.419], [2.007, 6.02, 1.419], [-2.007, 2.007, 1.419], [-2.007, 8.027, 2.838], [-6.02, 4.013, 2.838], [-6.02, 8.027, 2.838], [2.007, 8.027, 2.838], [-2.007, 4.013, 2.838], [0.0, 4.013, 4.257], [0.0, 8.027, 4.257], [-4.013, 4.013, 4.257], [-4.013, 8.027, 4.257], [0.0, 0.0, 4.257], [0.037, 6.017, 5.706], [-0.013, 10.026, 5.683], [-4.032, 6.024, 5.658], [-4.028, 10.038, 5.702], [-0.003, 2.005, 5.677], [-2.023, 5.964, 7.041], [-2.011, 1.898, 7.091], [-2.021, 10.081, 7.115], [-6.024, 6.111, 7.101], [2.032, 6.016, 7.215], [-2.045, 7.985, 8.419], [-2.011, 3.915, 8.428], [-6.036, 4.137, 8.514], [1.979, 4.013, 8.684], [2.048, 8.017, 8.691], [-3.987, 4.0, 9.867], [-0.107, 7.917, 9.927], [-0.143, 4.017, 10.005], [-3.938, 7.996, 10.016], [-7.922, 4.2, 10.123], [-0.736, 9.988, 11.059], [-3.152, 5.926, 11.198], [-3.264, 10.089, 11.193], [-0.6, 5.987, 11.424], [-0.161, 2.198, 11.701], [1.683, 3.582, 13.11], [-0.136, 9.842, 13.386], [-3.804, 5.269, 13.46], [-1.64, 1.747, 13.802], [-3.553, 10.146, 13.636], [0.252, 5.69, 13.778], [2.304, 7.215, 14.046], [-3.771, 7.658, 13.884], [-5.678, 3.741, 13.94], [-1.238, 7.793, 14.365], [-1.756, 4.263, 14.412], [-7.198, 5.744, 14.481], [1.145, 5.221, 16.134], [1.713, 8.816, 16.167], [-4.267, 6.76, 16.214], [-4.846, 3.217, 16.27], [-2.754, 4.695, 16.776], [-4.929, 10.791, 16.748], [-6.789, 6.711, 16.795], [-0.808, 8.712, 16.728], [-3.352, 8.722, 17.348], [-1.264, 2.676, 17.421], [-0.732, 6.187, 17.392], [-6.813, 4.174, 17.388], [-3.734, 5.186, 19.056], [2.28, 7.192, 19.097], [-6.323, 7.668, 19.087], [-0.316, 9.667, 19.043], [-5.814, 3.717, 19.684], [0.221, 5.721, 19.697], [-3.798, 7.74, 19.678], [-1.783, 1.712, 19.694], [-3.85, 10.26, 20.346], [-1.833, 4.255, 20.318], [-1.274, 7.78, 20.298], [-7.282, 5.79, 20.359], [-4.275, 6.796, 21.998], [1.755, 8.793, 21.992], [1.172, 5.254, 22.008], [-4.835, 3.235, 21.958], [-2.787, 4.733, 22.608], [-4.808, 10.73, 22.66], [-6.792, 6.757, 22.665], [-0.787, 8.712, 22.579]]}, "structure_relaxed_in_r2scan": {"lattice_angstrom": [[4.013, 8.027, 0.0], [-8.027, 4.013, 0.0], [0.643, -3.749, 39.418]], "species": ["As", "As", "As", "As", "As", "As", "As", "As", "Pd", "Pd", "Pd", "Pd", "As", "As", "As", "As", "Ge", "Ge", "Pd", "Ge", "Ge", "Ge", "Ge", "Ge", "Ge", "Ge", "Ge", "Ge", "Ge", "Ge", "Ge", "Ge", "Ge", "Ge", "Ge", "Ge", "Ge", "Ge", "Ge", "Ge", "Ge", "Ge", "Ge", "Ge", "Ge", "Ge", "Ge", "Ge", "Ge", "Ge", "Ge", "Ge", "Ge", "Ge", "Ge", "Ge", "Ge", "Ge", "Ge", "Ge", "Ge", "Ge", "Ge", "Ge", "Ge", "Ge", "Ge", "Ge", "Ge", "Ge", "Ge", "Ge", "Ge", "Ge", "Ge", "Ge", "Ge", "Ge", "Ge", "Ge", "Ge", "Ge", "Ge", "Ge", "Ge", "Ge", "Ge", "Ge", "Ge", "Ge", "Ge", "Ge", "Ge", "Ge", "Ge", "Ge", "Ge", "Ge", "Ge", "Ge", "Ge", "Ge", "As", "As", "As", "Pd", "As", "Pd", "As", "Pd", "Pd", "As", "As", "As", "As", "As", "As", "As", "Pd", "Pd", "Pd", "Pd", "As", "As", "As", "As", "As", "As", "As", "As", "Pd", "Pd", "Pd", "Pd", "As", "As", "As", "As", "As", "As", "As", "As", "Pd", "Pd", "Pd", "Pd"], "cartesian_positions_angstrom": [[0.601, 3.944, -16.312], [-1.978, 6.455, -16.199], [0.027, 0.353, -16.182], [-1.353, 9.944, -16.176], [-5.029, 5.439, -14.616], [-4.417, 8.927, -14.544], [-2.362, 2.884, -14.411], [1.07, 7.425, -14.382], [1.57, 3.448, -14.046], [-2.564, 5.435, -13.903], [-0.441, 9.513, -13.804], [3.633, 7.366, -13.813], [0.0, 5.4, -13.49], [-0.311, 1.895, -13.348], [-5.919, 3.535, -13.344], [-2.56, 8.005, -13.218], [-3.979, 4.39, -11.962], [-3.987, 9.775, -11.58], [-3.897, 6.743, -11.537], [-3.905, 1.988, -11.354], [0.012, 5.219, -11.083], [0.006, 2.669, -11.046], [-5.827, 6.108, -10.033], [-2.011, 10.053, -10.031], [-2.072, 6.009, -9.969], [2.103, 5.891, -9.966], [-1.996, 1.97, -9.825], [-6.013, 4.056, -8.617], [2.045, 7.932, -8.545], [-1.984, 8.054, -8.562], [-2.109, 4.031, -8.47], [-5.935, 7.99, -8.446], [-7.993, 4.009, -7.133], [0.024, 7.998, -7.125], [-0.005, 4.011, -7.121], [-4.086, 4.007, -7.07], [-3.944, 8.018, -7.058], [-0.006, 10.013, -5.685], [-4.013, 6.013, -5.656], [-3.994, 10.045, -5.68], [-0.006, 2.0, -5.694], [-0.004, 6.01, -5.685], [2.007, 6.02, -4.257], [-2.007, 2.007, -4.257], [-2.007, 6.02, -4.257], [-2.007, 10.033, -4.257], [-6.02, 6.02, -4.257], [2.007, 8.027, -2.838], [-2.007, 4.013, -2.838], [-2.007, 8.027, -2.838], [-6.02, 4.013, -2.838], [-6.02, 8.027, -2.838], [-4.013, 8.027, -1.419], [0.0, 0.0, -1.419], [0.0, 4.013, -1.419], [0.0, 8.027, -1.419], [-4.013, 4.013, -1.419], [-4.013, 10.033, 0.0], [0.0, 2.007, 0.0], [0.0, 6.02, 0.0], [0.0, 10.033, 0.0], [-4.013, 6.02, 0.0], [-2.007, 6.02, 1.419], [-2.007, 10.033, 1.419], [-6.02, 6.02, 1.419], [2.007, 6.02, 1.419], [-2.007, 2.007, 1.419], [-2.007, 8.027, 2.838], [-6.02, 4.013, 2.838], [-6.02, 8.027, 2.838], [2.007, 8.027, 2.838], [-2.007, 4.013, 2.838], [0.0, 4.013, 4.257], [0.0, 8.027, 4.257], [-4.013, 4.013, 4.257], [-4.013, 8.027, 4.257], [0.0, 0.0, 4.257], [0.034, 6.019, 5.705], [-0.01, 10.029, 5.684], [-4.029, 6.027, 5.654], [-4.026, 10.038, 5.702], [-0.003, 2.005, 5.674], [-2.021, 5.982, 7.043], [-2.006, 1.912, 7.089], [-2.016, 10.083, 7.119], [-6.023, 6.108, 7.088], [2.03, 6.022, 7.205], [-2.036, 7.997, 8.427], [-2.013, 3.935, 8.414], [-6.034, 4.144, 8.502], [1.982, 4.013, 8.663], [2.051, 8.028, 8.675], [-3.986, 4.027, 9.85], [-0.092, 7.946, 9.933], [-0.137, 4.04, 9.978], [-3.938, 8.019, 10.014], [-7.923, 4.202, 10.104], [-0.72, 10.032, 11.051], [-3.174, 5.953, 11.187], [-3.248, 10.107, 11.193], [-0.616, 6.004, 11.399], [-0.19, 2.21, 11.646], [1.642, 3.586, 13.061], [-0.126, 9.844, 13.387], [-3.794, 5.296, 13.473], [-1.637, 1.75, 13.808], [-3.564, 10.153, 13.649], [0.239, 5.674, 13.773], [2.285, 7.227, 13.997], [-3.758, 7.679, 13.897], [-5.678, 3.746, 13.936], [-1.22, 7.79, 14.364], [-1.744, 4.252, 14.406], [-7.195, 5.777, 14.47], [1.14, 5.187, 16.134], [1.718, 8.758, 16.151], [-4.254, 6.724, 16.19], [-4.839, 3.186, 16.248], [-2.74, 4.667, 16.766], [-4.911, 10.77, 16.744], [-6.792, 6.694, 16.787], [-0.802, 8.686, 16.727], [-3.354, 8.717, 17.298], [-1.272, 2.638, 17.403], [-0.734, 6.159, 17.386], [-6.802, 4.159, 17.355], [-3.727, 5.161, 19.046], [2.279, 7.193, 19.075], [-6.318, 7.664, 19.062], [-0.301, 9.647, 19.037], [-5.801, 3.7, 19.663], [0.229, 5.715, 19.683], [-3.799, 7.718, 19.639], [-1.776, 1.692, 19.676], [-3.852, 10.246, 20.31], [-1.819, 4.237, 20.297], [-1.265, 7.76, 20.288], [-7.274, 5.769, 20.334], [-4.278, 6.78, 21.947], [1.754, 8.793, 21.984], [1.173, 5.251, 21.989], [-4.837, 3.229, 21.947], [-2.795, 4.729, 22.577], [-4.804, 10.714, 22.628], [-6.8, 6.76, 22.639], [-0.788, 8.723, 22.551]]}}, {"contact_face": "(110)", "contact_strains_percent": [-0.1, -5.8], "area_angstrom2": 96.6, "formula": "As49Ge107Pd27", "electron_barrier_eV": 0.71, "hole_barrier_eV": -0.06, "interface_energy_J_per_m2": 0.91, "k_mesh": [6, 2, 1], "largest_force_eV_per_angstrom": 0.076, "relaxation_settled": true, "thickest_mixed_layer_angstrom": 0.7, "contact_atoms": 76, "contact_atoms_over_3.6_angstrom_from_the_semiconductors": 54, "structure_from_the_learned_potential": {"lattice_angstrom": [[4.013, 4.013, 0.0], [-12.04, 12.04, 0.0], [2.294, -4.322, 40.152]], "species": ["As", "As", "Pd", "As", "As", "As", "Pd", "Pd", "As", "Pd", "As", "Pd", "As", "As", "As", "Pd", "Pd", "As", "As", "Ge", "Ge", "Ge", "Ge", "Ge", "Ge", "Ge", "Ge", "Ge", "Ge", "Ge", "Ge", "Ge", "Ge", "Ge", "Ge", "Ge", "Ge", "Ge", "Ge", "Ge", "Ge", "Ge", "Ge", "Ge", "Ge", "Ge", "Ge", "Ge", "Ge", "Ge", "Ge", "Ge", "Ge", "Ge", "Ge", "Ge", "Ge", "Ge", "Ge", "Ge", "Ge", "Ge", "Ge", "Ge", "Ge", "Ge", "Ge", "Ge", "Ge", "Ge", "Ge", "Ge", "Ge", "Ge", "Ge", "Ge", "Ge", "Ge", "Ge", "Ge", "Ge", "Ge", "Ge", "Ge", "Ge", "Ge", "Ge", "Ge", "Ge", "Ge", "Ge", "Ge", "Ge", "Ge", "Ge", "Ge", "Ge", "Ge", "Ge", "Ge", "Ge", "Ge", "Ge", "Ge", "Ge", "Ge", "Ge", "Ge", "Ge", "Ge", "Ge", "Ge", "Ge", "Ge", "Ge", "Ge", "Ge", "Ge", "Ge", "Ge", "Ge", "Ge", "Ge", "Ge", "Ge", "As", "Ge", "Pd", "As", "As", "As", "Pd", "Pd", "As", "Pd", "As", "As", "As", "Pd", "Pd", "As", "As", "As", "Pd", "Pd", "As", "As", "As", "As", "As", "As", "Pd", "Pd", "Pd", "Pd", "As", "As", "As", "As", "As", "As", "As", "As", "Pd", "Pd", "Pd", "Pd", "As", "As", "As", "As", "As", "As", "As", "As", "Pd", "Pd", "Pd", "Pd", "As", "As", "As", "As"], "cartesian_positions_angstrom": [[0.337, 6.821, -17.379], [-5.829, 12.934, -17.399], [-8.367, 10.601, -16.484], [2.752, 4.369, -16.359], [-2.949, 8.203, -16.345], [-3.595, 10.585, -16.4], [-2.066, 4.393, -16.328], [-5.336, 7.471, -16.352], [-8.722, 14.018, -16.432], [1.018, 1.195, -16.379], [-0.355, 5.87, -15.281], [-6.861, 12.827, -15.159], [-3.71, 5.883, -15.122], [-5.24, 11.109, -14.556], [-10.395, 11.568, -14.51], [1.708, 4.877, -14.219], [-1.849, 7.526, -14.225], [-5.642, 8.534, -14.082], [-1.928, 3.383, -14.005], [-8.293, 12.16, -13.218], [3.679, 4.042, -12.985], [-7.73, 8.011, -12.809], [0.013, 8.017, -12.74], [-3.636, 8.108, -12.697], [0.075, 3.966, -12.666], [-8.075, 10.174, -11.638], [-8.202, 14.046, -11.56], [0.043, 1.901, -11.366], [-3.956, 6.054, -11.325], [-0.023, 6.01, -11.272], [-3.846, 10.089, -11.272], [-6.095, 14.054, -10.168], [-6.048, 10.095, -10.096], [-10.031, 14.01, -9.937], [2.038, 5.992, -9.934], [-2.005, 6.022, -9.852], [-5.912, 6.058, -9.839], [-6.036, 12.085, -8.643], [-10.042, 11.976, -8.59], [-6.007, 8.127, -8.545], [2.013, 3.986, -8.514], [-1.995, 3.982, -8.488], [-1.988, 8.042, -8.453], [-8.026, 12.026, -7.164], [-4.036, 12.081, -7.16], [-8.009, 16.019, -7.114], [0.015, 3.995, -7.082], [-4.022, 8.085, -7.082], [-3.993, 4.006, -7.057], [-8.026, 10.045, -5.698], [-8.028, 14.019, -5.694], [-4.015, 6.045, -5.679], [-4.014, 10.089, -5.683], [0.006, 1.979, -5.68], [0.003, 6.005, -5.662], [-2.007, 10.033, -4.257], [-6.02, 10.033, -4.257], [2.007, 6.02, -4.257], [-2.007, 6.02, -4.257], [-6.02, 14.047, -4.257], [2.007, 2.007, -4.257], [-6.02, 8.027, -2.838], [-6.02, 12.04, -2.838], [-2.007, 4.013, -2.838], [-2.007, 8.027, -2.838], [-10.033, 12.04, -2.838], [2.007, 4.013, -2.838], [0.0, 8.027, -1.419], [-4.013, 8.027, -1.419], [4.013, 4.013, -1.419], [0.0, 4.013, -1.419], [-4.013, 12.04, -1.419], [-8.027, 12.04, -1.419], [-4.013, 6.02, 0.0], [-4.013, 10.033, 0.0], [0.0, 2.007, 0.0], [0.0, 6.02, 0.0], [-8.027, 10.033, 0.0], [-8.027, 14.047, 0.0], [2.007, 6.02, 1.419], [-2.007, 6.02, 1.419], [-6.02, 14.047, 1.419], [2.007, 2.007, 1.419], [-2.007, 10.033, 1.419], [-6.02, 10.033, 1.419], [-2.007, 4.013, 2.838], [-2.007, 8.027, 2.838], [-10.033, 12.04, 2.838], [2.007, 4.013, 2.838], [-6.02, 8.027, 2.838], [-6.02, 12.04, 2.838], [4.013, 4.013, 4.257], [0.0, 4.013, 4.257], [-4.013, 12.04, 4.257], [-8.027, 12.04, 4.257], [0.0, 8.027, 4.257], [-4.013, 8.027, 4.257], [0.014, 2.0, 5.733], [0.037, 6.002, 5.676], [-8.088, 10.042, 5.688], [-8.078, 14.056, 5.715], [-3.968, 6.017, 5.64], [-4.023, 10.042, 5.658], [-1.968, 10.022, 7.005], [-1.973, 5.973, 7.071], [-6.051, 10.077, 7.055], [2.008, 5.952, 7.16], [-10.103, 10.091, 7.156], [-10.046, 14.035, 7.249], [-5.949, 8.022, 8.385], [-1.918, 8.017, 8.414], [-2.044, 3.977, 8.522], [-6.118, 12.069, 8.522], [1.996, 4.006, 8.727], [-10.081, 12.029, 8.737], [-3.987, 12.009, 9.693], [-3.91, 8.055, 9.78], [-0.018, 8.012, 9.954], [-0.128, 4.05, 10.026], [-8.03, 11.974, 10.111], [-0.034, 0.09, 10.277], [-4.016, 10.078, 11.163], [-3.996, 6.092, 11.282], [-7.607, 9.79, 11.292], [-0.294, 6.049, 11.456], [-0.037, 2.204, 11.68], [-8.318, 14.79, 12.398], [-7.961, 12.392, 12.526], [-6.07, 6.837, 12.495], [-5.545, 12.989, 12.643], [1.751, 5.697, 12.835], [-5.678, 9.329, 12.746], [-2.216, 6.573, 12.922], [-10.028, 11.279, 13.481], [1.643, 3.271, 13.548], [-4.046, 4.783, 13.705], [-3.565, 8.444, 13.865], [-0.341, 3.89, 15.016], [-5.923, 6.011, 14.884], [-2.656, 3.055, 14.985], [-7.335, 12.274, 14.988], [-6.711, 9.938, 14.922], [-0.993, 6.236, 15.015], [-11.937, 12.072, 15.047], [-9.055, 9.197, 15.044], [-10.358, 13.846, 15.742], [-4.333, 7.609, 15.991], [-3.902, 11.186, 15.971], [2.298, 5.122, 16.237], [-9.318, 10.354, 17.186], [-3.15, 4.262, 17.134], [-5.448, 9.593, 17.092], [0.666, 3.595, 17.295], [-2.32, 6.582, 17.157], [-8.496, 12.678, 17.166], [-1.486, 8.894, 17.084], [-7.624, 14.987, 17.268], [-7.033, 8.005, 18.097], [-0.901, 2.027, 18.329], [-6.518, 11.558, 18.254], [-0.424, 5.534, 18.394], [-3.573, 6.946, 19.31], [-9.583, 12.973, 19.43], [-2.877, 3.108, 19.428], [-8.933, 9.105, 19.325], [-5.896, 6.085, 19.246], [-11.898, 12.125, 19.5], [-4.202, 9.266, 19.248], [1.84, 3.25, 19.491], [-1.329, 4.701, 20.484], [-7.342, 10.676, 20.351], [-0.836, 8.22, 20.531], [-6.776, 14.183, 20.618], [-6.229, 7.298, 21.406], [-0.21, 1.279, 21.675], [-2.453, 6.66, 21.574], [-8.331, 12.562, 21.612], [0.619, 3.594, 21.657], [-5.387, 9.608, 21.414], [1.447, 5.928, 21.663], [-4.538, 11.9, 21.506], [-4.115, 5.168, 22.652], [-9.845, 10.933, 22.74]]}, "structure_relaxed_in_r2scan": {"lattice_angstrom": [[4.013, 4.013, 0.0], [-12.04, 12.04, 0.0], [2.265, -4.343, 40.057]], "species": ["As", "As", "Pd", "As", "As", "As", "Pd", "Pd", "As", "Pd", "As", "Pd", "As", "As", "As", "Pd", "Pd", "As", "As", "Ge", "Ge", "Ge", "Ge", "Ge", "Ge", "Ge", "Ge", "Ge", "Ge", "Ge", "Ge", "Ge", "Ge", "Ge", "Ge", "Ge", "Ge", "Ge", "Ge", "Ge", "Ge", "Ge", "Ge", "Ge", "Ge", "Ge", "Ge", "Ge", "Ge", "Ge", "Ge", "Ge", "Ge", "Ge", "Ge", "Ge", "Ge", "Ge", "Ge", "Ge", "Ge", "Ge", "Ge", "Ge", "Ge", "Ge", "Ge", "Ge", "Ge", "Ge", "Ge", "Ge", "Ge", "Ge", "Ge", "Ge", "Ge", "Ge", "Ge", "Ge", "Ge", "Ge", "Ge", "Ge", "Ge", "Ge", "Ge", "Ge", "Ge", "Ge", "Ge", "Ge", "Ge", "Ge", "Ge", "Ge", "Ge", "Ge", "Ge", "Ge", "Ge", "Ge", "Ge", "Ge", "Ge", "Ge", "Ge", "Ge", "Ge", "Ge", "Ge", "Ge", "Ge", "Ge", "Ge", "Ge", "Ge", "Ge", "Ge", "Ge", "Ge", "Ge", "Ge", "Ge", "Ge", "As", "Ge", "Pd", "As", "As", "As", "Pd", "Pd", "As", "Pd", "As", "As", "As", "Pd", "Pd", "As", "As", "As", "Pd", "Pd", "As", "As", "As", "As", "As", "As", "Pd", "Pd", "Pd", "Pd", "As", "As", "As", "As", "As", "As", "As", "As", "Pd", "Pd", "Pd", "Pd", "As", "As", "As", "As", "As", "As", "As", "As", "Pd", "Pd", "Pd", "Pd", "As", "As", "As", "As"], "cartesian_positions_angstrom": [[0.335, 6.823, -17.355], [-5.784, 12.948, -17.342], [-8.327, 10.653, -16.457], [2.797, 4.405, -16.344], [-2.986, 8.225, -16.349], [-3.592, 10.604, -16.35], [-2.085, 4.424, -16.3], [-5.342, 7.486, -16.343], [-8.691, 14.056, -16.362], [1.046, 1.259, -16.331], [-0.35, 5.886, -15.248], [-6.854, 12.756, -15.128], [-3.756, 5.86, -15.109], [-5.255, 11.061, -14.489], [-10.371, 11.594, -14.509], [1.696, 4.86, -14.22], [-1.885, 7.532, -14.247], [-5.64, 8.511, -14.04], [-1.969, 3.379, -14.008], [-8.301, 12.162, -13.184], [3.678, 4.038, -12.962], [-7.736, 7.996, -12.754], [-0.036, 7.96, -12.691], [-3.632, 8.094, -12.655], [0.054, 3.959, -12.664], [-8.083, 10.182, -11.611], [-8.181, 14.062, -11.534], [0.035, 1.899, -11.36], [-3.974, 6.018, -11.316], [-0.031, 5.971, -11.23], [-3.854, 10.063, -11.229], [-6.091, 14.058, -10.143], [-6.055, 10.087, -10.074], [-10.034, 14.008, -9.926], [2.036, 5.98, -9.923], [-2.019, 6.016, -9.838], [-5.911, 6.049, -9.808], [-6.037, 12.084, -8.626], [-10.041, 11.981, -8.574], [-6.004, 8.12, -8.532], [2.013, 3.978, -8.509], [-1.998, 3.974, -8.488], [-1.991, 8.031, -8.441], [-8.026, 12.028, -7.153], [-4.034, 12.073, -7.154], [-8.013, 16.022, -7.109], [0.013, 3.994, -7.084], [-4.02, 8.078, -7.074], [-3.993, 4.0, -7.056], [-8.026, 10.042, -5.696], [-8.028, 14.022, -5.691], [-4.016, 6.038, -5.678], [-4.013, 10.081, -5.68], [0.006, 1.981, -5.68], [0.002, 6.001, -5.661], [-2.007, 10.033, -4.257], [-6.02, 10.033, -4.257], [2.007, 6.02, -4.257], [-2.007, 6.02, -4.257], [-6.02, 14.047, -4.257], [2.007, 2.007, -4.257], [-6.02, 8.027, -2.838], [-6.02, 12.04, -2.838], [-2.007, 4.013, -2.838], [-2.007, 8.027, -2.838], [-10.033, 12.04, -2.838], [2.007, 4.013, -2.838], [0.0, 8.027, -1.419], [-4.013, 8.027, -1.419], [4.013, 4.013, -1.419], [0.0, 4.013, -1.419], [-4.013, 12.04, -1.419], [-8.027, 12.04, -1.419], [-4.013, 6.02, 0.0], [-4.013, 10.033, 0.0], [0.0, 2.007, 0.0], [0.0, 6.02, 0.0], [-8.027, 10.033, 0.0], [-8.027, 14.047, 0.0], [2.007, 6.02, 1.419], [-2.007, 6.02, 1.419], [-6.02, 14.047, 1.419], [2.007, 2.007, 1.419], [-2.007, 10.033, 1.419], [-6.02, 10.033, 1.419], [-2.007, 4.013, 2.838], [-2.007, 8.027, 2.838], [-10.033, 12.04, 2.838], [2.007, 4.013, 2.838], [-6.02, 8.027, 2.838], [-6.02, 12.04, 2.838], [4.013, 4.013, 4.257], [0.0, 4.013, 4.257], [-4.013, 12.04, 4.257], [-8.027, 12.04, 4.257], [0.0, 8.027, 4.257], [-4.013, 8.027, 4.257], [0.011, 1.999, 5.729], [0.026, 5.998, 5.675], [-8.078, 10.044, 5.686], [-8.072, 14.053, 5.71], [-3.97, 6.014, 5.638], [-4.02, 10.043, 5.66], [-1.966, 10.015, 7.002], [-1.979, 5.97, 7.07], [-6.049, 10.074, 7.055], [2.003, 5.964, 7.146], [-10.093, 10.081, 7.139], [-10.044, 14.04, 7.23], [-5.961, 8.015, 8.371], [-1.93, 8.012, 8.409], [-2.058, 3.973, 8.523], [-6.11, 12.071, 8.522], [1.99, 4.011, 8.702], [-10.073, 12.026, 8.706], [-3.979, 12.008, 9.701], [-3.93, 8.076, 9.747], [-0.038, 8.013, 9.968], [-0.124, 4.046, 10.011], [-8.038, 11.958, 10.094], [-0.037, 0.106, 10.244], [-4.033, 10.067, 11.176], [-3.97, 6.126, 11.233], [-7.585, 9.788, 11.299], [-0.304, 6.021, 11.453], [-0.024, 2.188, 11.672], [-8.306, 14.752, 12.345], [-7.967, 12.348, 12.53], [-6.042, 6.853, 12.476], [-5.572, 13.0, 12.64], [1.762, 5.703, 12.837], [-5.681, 9.324, 12.794], [-2.234, 6.564, 12.918], [-10.038, 11.264, 13.473], [1.678, 3.268, 13.588], [-3.968, 4.851, 13.745], [-3.548, 8.447, 13.856], [-0.364, 3.905, 14.996], [-5.898, 6.03, 14.874], [-2.677, 3.074, 15.01], [-7.319, 12.24, 14.98], [-6.704, 9.911, 14.985], [-1.01, 6.24, 15.029], [-11.931, 12.086, 15.064], [-9.073, 9.225, 15.058], [-10.303, 13.828, 15.789], [-4.317, 7.63, 15.992], [-3.895, 11.193, 15.941], [2.274, 5.123, 16.209], [-9.279, 10.385, 17.194], [-3.186, 4.281, 17.128], [-5.433, 9.604, 17.093], [0.656, 3.576, 17.259], [-2.327, 6.585, 17.175], [-8.47, 12.7, 17.156], [-1.512, 8.909, 17.072], [-7.575, 15.017, 17.263], [-7.032, 8.013, 18.064], [-0.908, 2.031, 18.3], [-6.493, 11.568, 18.24], [-0.431, 5.529, 18.355], [-3.58, 6.966, 19.291], [-9.573, 12.998, 19.41], [-2.889, 3.107, 19.39], [-8.92, 9.121, 19.32], [-5.901, 6.089, 19.236], [-11.893, 12.158, 19.47], [-4.199, 9.277, 19.224], [1.842, 3.267, 19.459], [-1.334, 4.7, 20.44], [-7.319, 10.683, 20.328], [-0.857, 8.22, 20.485], [-6.78, 14.206, 20.587], [-6.244, 7.31, 21.364], [-0.225, 1.291, 21.64], [-2.456, 6.663, 21.524], [-8.331, 12.567, 21.572], [0.604, 3.607, 21.596], [-5.369, 9.605, 21.403], [1.437, 5.934, 21.6], [-4.542, 11.894, 21.489], [-4.123, 5.158, 22.59], [-9.875, 10.964, 22.704]]}}], "notes_on_the_results": {"notes": ["at hole barriers under 0.02 eV the Fermi level is inside r²SCAN's own valence band, whose holes may hold the barrier up", "the search could add or remove atoms at the chemical potentials given, as if from a reservoir, and the interface energy includes what that gained; had the two crystals been their only source, with pure elements left over, the same cells would give 0.87 J/m², or less if those elements reacted in turn"]}, "run_times": ["structure search with the learned potential PET-MAD, 4 runs (132 to 183 atoms): 811 to 874 s each on 16 vCPUs (AMD EPYC).", "r²SCAN relaxation in our DFT code, 2 runs (146 to 167 atoms): 294 to 709 s each on 16 vCPUs (AMD EPYC, Intel Xeon).", "r²SCAN single point in our DFT code (167 atoms): 257 s on 60 vCPUs (AMD EPYC).", "r²SCAN single point in our DFT code, 2 runs (146 to 183 atoms): 180 to 193 s each on 60 vCPUs (AMD EPYC, Intel Xeon).", "r²SCAN relaxation in our DFT code (183 atoms): 174 s on 60 vCPUs (Intel Xeon)."]}